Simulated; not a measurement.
{"formula": "MgHfCoPt", "space_group": "F-43m", "property": "plasma frequency and Fermi velocity", "method": {"name": "r²SCAN", "program": "The DFT code and BoltzTraP2 26.3.1", "known_error": "In our tests on 28 metals, its plasma frequencies missed the measured ones by 13% in the median and were mostly too high, most of all in the magnets Fe and FeSn, at 1.7 and 2.6 times the measured."}, "notes": ["BoltzTraP2 interpolated the bands from 168 irreducible k-points. The sums over the Fermi surface are at 300 K, without spin–orbit coupling. The plasma frequency is Drude's, unscreened. All electrons are taken to have one mean free path λ, which isn't calculated. Correlations that make electrons heavier are left out.", "These are the figures of the magnetic order that is given, and can change much with that order.", "The remaining notes are on the crystal's structure and ground state.", "r²SCAN puts the magnetic metals Cr, Fe and Co too low in energy beside many of their compounds, so one that has been made can seem unstable, most of all where that element is among its competing phases.", "r²SCAN can give a metal moments that are too large, or that the real one lacks, and can choose the wrong order."], "structure": {"cell": {"a": 6.345}, "sites": [["Mg", "4a", 0, 0, 0], ["Hf", "4b", 0.5, 0.5, 0.5], ["Co", "4c", 0.25, 0.25, 0.25], ["Pt", "4d", 0.75, 0.75, 0.75]], "relaxed_in": "r²SCAN", "starting_structure": "a calculated one from the Alexandria database"}, "values": {"plasma_frequency_eV": 4.05, "rms_fermi_velocity_1e5_m_per_s": 5.74, "resistivity_times_mean_free_path_1e-16_ohm_m2": 18.0}, "ground_state": {"method": "r²SCAN", "program": "dft", "energy_above_hull_meV_per_atom": 15, "magnetic_order": "antiferromagnetic"}, "notes_on_the_results": {"notes": ["On their own k-mesh, these sums have 0.30 states per eV and atom at the Fermi level."]}, "run_times": {"this_property": ["r²SCAN single point with band energies, 3 runs (8 atoms, 1,728 k-points, spin-polarised): from 31 s (bands at 72 k-points) to 39 s (bands at 320 k-points) on 16 vCPUs (AMD EPYC), summing to 1.8 min.", "BoltzTraP2, band interpolation and Boltzmann transport, 2 runs (8 atoms, 14 bands): 10 s (168 irreducible k-points) and 13 s (72 irreducible k-points) on 4 vCPUs (AMD EPYC).", "Together these used 31 vCPU-minutes."]}}